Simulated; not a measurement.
{"formula": "FeF3", "space_group": "Fd-3m", "property": "band gap", "method": {"name": "HSE06, without phonons or spin–orbit coupling", "program": "dft", "known_error": "In our tests on 44 magnetic insulators of 3d metals, HSE06 missed the measured gap, mostly an edge of absorption, by 0.7 eV on average, and was usually too wide."}, "notes": ["Whether the gap is direct is judged in the zone of the magnetic cell, which is twice as large as the crystal's primitive cell and folds its bands.", "Excitations within a partly filled d shell can absorb light far below this gap.", "The remaining notes are on the crystal's structure and ground state.", "A real form can lie above another if it is made at high pressure or temperature. DFT can also misrank two forms, as r²SCAN puts rutile above anatase, and hcp Co above bcc.", "r²SCAN+U can choose the wrong magnetic order, or give one to a crystal that really has none."], "caution": "The crystal's structure or ground state is in some doubt; see the notes after the results.", "values": {"band_gap_eV": 4.87, "gap_type": "indirect, but nearly direct", "least_direct_gap_eV": 4.88, "sizes_of_the_largest_moments_within_atomic_spheres_μB": {"Fe": 4.13, "F": 0.16}}, "measured": ["Measured: ordered moment 3.32 μB (pyrochlore, for Fe, neutron diffraction).", "Measured: ordered moment 3.32 μB (for Fe, by neutron scattering)."], "structure": {"origin_choice": 2, "cell": {"a": 10.363}, "sites": [["Fe", "16c", 0, 0, 0], ["F", "48f", 0.3106, 0.125, 0.125]], "relaxed_in": "r²SCAN+U (U = 2.5 eV on Fe)", "starting_structure": "a measured one from the Crystallography Open Database"}, "ground_state": {"method": "r²SCAN+U", "program": "dft", "energy_above_hull_meV_per_atom": 31, "band_gap_eV": 3.59, "magnetic_order": "antiferromagnetic"}, "notes_on_the_results": {"notes": ["The remaining notes are on the crystal's structure and ground state.", "The crystal lies 31 meV per atom above another structure of this formula, a measured one (COD 1000476) in space group R-3c.", "In its magnetic order, a distortion shifts atoms by up to 0.01 Å, which is averaged out in the structure that is given."]}, "run_times": {"this_property": ["HSE06 single point with band energies (32 atoms, 18 k-points, bands at 4 k-points, spin-polarised): 66 s on 32 vCPUs (AMD EPYC)."]}}